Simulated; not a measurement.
{"formula": "Nb3Sb2Te5", "space_group": "I-43m", "property": "point defect", "of": {"defect": "Br on Te's site", "site": ["Te", "12d", 0.25, 0.5, 0]}, "method": {"name": "DD-RSH-CAM supercell at one k-point, with the atoms held where r²SCAN left them after a search in PBEsol, and corrected for its size", "program": "VASP 6.6.1, with our DFT code for the band gap and the permittivities, and pydefect 0.10.1 for the correction", "known_error": "Seventeen donors' levels were 0.19 eV from measured ones on average, but the six deeper than 0.1 eV were 0.4 off and the worst 1.7."}, "notes": ["Only the nearest neighbours are listed, so longer bonds may be left out."], "caution": "Some of these results are doubtful; see the notes after them.", "structure": {"cell": {"a": 9.892}, "sites": [["Nb", "12e", 0.3429, 0, 0], ["Sb", "8c", 0.1659, 0.1659, 0.1659], ["Te", "8c", 0.3368, 0.3368, 0.3368], ["Te", "12d", 0.25, 0.5, 0]], "relaxed_in": "r²SCAN", "starting_structure": "a calculated one from the Materials Project"}, "values": {"host_band_gap_eV": 1.1, "stable_charges": [1, 0], "transition_levels": [{"charges": "+1/0", "above_valence_band_eV": null, "below_conduction_band_eV": null}]}, "ground_state": {"method": "r²SCAN", "program": "our DFT code", "energy_above_hull_meV_per_atom": 6, "magnetic_order": "none"}, "notes_on_the_results": {"notes": ["Charges from +1 to −1 were calculated, in a supercell of 60 atoms whose images lie 9.9 Å apart. There, at one mean-value k-point, away from Γ, VASP relaxed nine defect structures with PBEsol, and then, with r²SCAN, the best at each charge that the defect held. A relaxation stops, often at its first step in the second functional, once it is predicted to gain under 4 meV more in the first or 8 meV in the second, and that gain is counted. One that runs out of steps may have up to 50 meV left. The size correction (after Kumagai and Oba) uses a static permittivity of 24. Of two sites it is on the one that is lowest at a charge of +1, by 0.22 eV in PBEsol. Its other charges were started only there, and on another site its levels may differ.", "VASP then ran DD-RSH-CAM on three of the defect's structures and on the perfect cell, with the atoms held. Those are the states that were stable in r²SCAN or might become so, and the hybrid hasn't tested any other charge. The valence-band top is the perfect cell's highest level, moved by r²SCAN's step from its k-point to the true top, and the gap of 1.1 eV is DD-RSH-CAM's by our DFT code. These values leave out spin–orbit coupling, which narrows the ground state's gap by 0.08 eV. DD-RSH-CAM's share of exact exchange falls from 100% at short range to 5% at long range, which is the inverse of the crystal's electronic permittivity, and is half way between at 0.4 Å. Where a band edge is made of d levels whose shell isn't full, DD-RSH-CAM's gap can be far too wide: by 1 to 3 eV in the monoxides from MnO to NiO (Liu et al., 2020, J. Phys.: Condens. Matter 32, 015502). In our tests it is 0.7 eV too wide in TiO₂, whose shell is empty, and in LiCoO₂, whose cobalt has no moment, it is 6.5 eV where HSE06 gives 4.2.", "A carrier is widely spread in the hybrid. In so small a cell its exchange with itself and the size correction then make its level too deep, so that isn't settled.", "As the Fermi level rises through the gap, the defect's charge goes from +1 to 0. (+1/0) isn't settled, and came out 1.05 eV above the valence-band top and 0.05 eV below the conduction-band bottom. No negative state was found to be stable in the gap (though the crossing (0/−1) lies only 0.04 eV inside the conduction band).", "Counting from the valence-band top, the study from r²SCAN's energies, in HSE06's gap of 1.2 eV, has (+1/0) at 1.18 eV. That puts (+1/0) 0.07 eV below HSE06's conduction-band bottom.", "At a charge of +1, it has 4 Nb at 2.90 to 2.93 Å and 4 Te at 3.48 to 3.51 Å, where Te had 4 Nb at 2.92 Å and 4 Te at 3.50 Å. At a charge of 0, with one unpaired electron and 39% of the atoms' spin on two Nb, it has 4 Nb at 2.90 to 3.00 Å and 4 Te at 3.46 to 3.51 Å, where Te had 4 Nb at 2.92 Å and 4 Te at 3.50 Å.", "At a charge of 0 a carrier has a wide orbital, which in so small a cell gains up to 0.08 eV too much by exchange with itself, so it may be bound that much less.", "At a charge of −1 the extra electrons spread widely from each of the search's usual starting structures that settled in PBEsol, whose conduction band lies too low. So three distorted starting structures were relaxed again at a k-point where that band lies 0.17 eV higher. The lowest structure that kept those electrons localised gave no such state back at the usual k-point, with its atoms held. A DX centre isn't ruled out.", "The remaining notes are on the crystal's structure and ground state.", "Without spin–orbit coupling, a narrow gap in r²SCAN of a compound of Sb, Te, Hg or Tl can be too wide as well as too narrow."]}, "run_times": {"this_property": ["Our DFT code, r²SCAN DFPT permittivity and Born charges with their ground state (20 atoms, 4×4×4 k-mesh, further k-points of its own for the field's response): 1.7 min on 16 vCPUs (AMD EPYC).", "Our DFT code, RPA@r²SCAN dielectric matrix at one q-point with its ground state (20 atoms, 1 k-point, 2,019 empty bands, 150 eV screening cutoff): 67 s on 16 vCPUs (AMD EPYC).", "Our DFT code, DD-RSH-CAM single point (20 atoms, 32 k-points): 2.7 min on 16 vCPUs (AMD EPYC).", "Our DFT code, DD-RSH-CAM's screened stand-in single point with band energies (20 atoms, 32 k-points, bands at 4 k-points): 6.0 min on 16 vCPUs (AMD EPYC).", "Our DFT code, HSE06 single point with band energies (20 atoms, 32 k-points, bands at 4 k-points): 3.6 min on 16 vCPUs (AMD EPYC).", "Our DFT code, r²SCAN single point with band energies (20 atoms, 4×4×4 k-mesh, bands at 4 k-points): 28 s on 4 vCPUs (AMD EPYC).", "Our DFT code, r²SCAN DFPT Γ-point phonons, permittivity and Born charges with their ground state (20 atoms, 4×4×4 k-mesh, further k-points of its own for the field's response): 3.5 min on 16 vCPUs (AMD EPYC).", "pydefect, finite-size charge corrections, 11 runs: 2 to 3 s each on 4 vCPUs, summing to 24 s.", "Its runs, timed or not, include those on the perfect crystal, and the semilocal search for the defect's structures."]}}